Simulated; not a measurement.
{"formula": "Sc4CO", "space_group": "Imma", "property": "relaxed structure and formation energy", "method": {"name": "r²SCAN", "program": "dft", "known_error": "On alloys and other crystals with few anions or none in our tests, it missed measured formation enthalpies by 0.05 eV per atom and volumes by 1.5% on average. Its competing phases and elements may have used any of our builds. Put on one zero, their energies agreed within 0.13 meV per atom in nine of ten, but about one magnetic run in fifty ended in another state."}, "notes": ["A learned potential took the relaxation's first steps, and DFT finished it. No distortion of lower symmetry was looked for, except any that an order of spins or orbitals brings, so the crystal may be unstable against one.", "The hull is built from a list of measured and predicted phases of these elements, in the same method. Most of those were relaxed by a learned potential and then loosely by DFT, which in a few left the potential's cell as it was.", "In our tests the cohesive energies of 22 transition metals missed by 0.4 eV per atom on average, and a compound carries its elements' errors in proportion.", "The states at the Fermi level are averaged over about 0.1 eV.", "A label such as Sc1 counts that element's sites, in the structure's order.", "The formation energy is relative to hcp Sc (ferromagnetic in r²SCAN, unlike the real metal; the moments lower that metal by about 40 meV per Sc atom), graphite and O₂ molecules.", "Our list of phases has no other structure of this formula, so none was compared."], "values": {"formation_energy_eV_per_atom": -1.383, "energy_above_hull_meV_per_atom": 48, "cohesive_energy_eV_per_atom": 5.81, "band_gap_eV": 0.0, "states_at_fermi_level_per_eV_per_atom": 0.68, "unenhanced_sommerfeld_coefficient_mJ_per_K2_per_mol_of_atoms": 1.61, "density_g_per_cm3": 3.52, "volume_Å3_per_atom": 16.34, "magnetic_order": "none", "dimensions_of_bonding": 3, "is_polar": false, "nearest_neighbours_Å": {"Sc–C": 2.24, "Sc–O": 2.25}, "neighbours": {"Sc1": "1 C at 2.24 Å, 2 O at 2.26 Å and 12 Sc at 3.12 to 3.45 Å", "Sc2": "1 O at 2.25 Å, 2 C at 2.26 Å and 12 Sc at 3.09 to 3.42 Å", "C": "6 Sc (2 at 2.24 and 4 at 2.26 Å) [CSc₆ octahedron, angles 86 to 94°]", "O": "6 Sc (2 at 2.25 and 4 at 2.26 Å) [OSc₆ octahedron]"}, "lowest_mixture_of_other_formulas": [{"formula": "Sc2CO", "space_group": "I4_1/amd", "share_of_atoms": 0.667, "formation_energy_eV_per_atom": -2.146, "structure_is_from": "our own calculations"}, {"formula": "Sc", "share_of_atoms": 0.333}], "energy_above_that_mixture_meV_per_atom": 48}, "structure": {"cell": {"a": 6.513, "b": 6.589, "c": 9.14}, "sites": [["Sc", "8h", 0, 0.0117, 0.2447], ["Sc", "8i", 0.2376, 0.25, 0.0038], ["C", "4a", 0, 0, 0], ["O", "4c", 0.25, 0.25, 0.25]], "relaxed_in": "r²SCAN", "before_relaxation": {"source": "a calculated one from the Alexandria database", "space_group": "Imma", "cell": {"a": 6.529, "b": 6.592, "c": 9.191}, "sites": [["Sc", "8h", 0, 0.01, 0.244], ["Sc", "8i", 0.238, 0.25, 0.0034], ["C", "4a", 0, 0, 0], ["O", "4c", 0.25, 0.25, 0.25]]}}, "notes_on_the_results": {"notes": ["Through its 1 C and 2 O, Sc1 shares edges with 3 Sc, and corners with 9 Sc (Sc–C/O–Sc 92 to 180°). Through its 2 C and 1 O, Sc2 shares edges with 3 Sc, and corners with 9 Sc (Sc–C/O–Sc 92 to 180°).", "The relaxed crystal is itself among the listed phases, one from Alexandria.", "No lower state came from starting with parallel or opposed spins."]}, "run_times": {"relaxation_and_ground_state": ["The learned potential PET-MAD, first guess at the structure, which DFT may not use (12 atoms): 9 s on 4 vCPUs (Intel Xeon).", "r²SCAN single point, 8 runs (12 atoms): from 11 s (192 k-points, light settings) to 37 s (192 k-points, spin-polarised, light settings) on 4 vCPUs (AMD EPYC), summing to 2.8 min.", "r²SCAN single point, 4 runs: from 8 s (12 atoms, 8×8×8 k-mesh) to 17 s (12 atoms, 192 k-points, spin-polarised, light settings) on 16 vCPUs (AMD EPYC), summing to 51 s.", "r²SCAN relaxation (12 atoms, 192 k-points, 6 steps): 10 s on 16 vCPUs (AMD EPYC).", "r²SCAN single point with band energies (12 atoms, 6×6×6 k-mesh, bands at 176 k-points): 13 s on 16 vCPUs (AMD EPYC).", "Together these used 31 vCPU-minutes."]}}